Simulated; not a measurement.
{"formula": "Nb4WSi3", "space_group": "I4/mcm", "property": "Bader charges", "method": {"name": "r²SCAN, with Bader's analysis of the density", "program": "our DFT code", "known_error": "In our tests on over 100 crystals, our DFT code's and VASP's mean charges of an element differed by 0.01 e in the median, and by about 0.3 e at most, in perchlorates, where our DFT code's match a calculation with all the electrons."}, "notes": ["A Bader charge is not an oxidation state: in a salt it's usually smaller, and in an alloy it also counts how the atoms share the space.", "Our own script averages the atoms' charges, and gives any maximum of the density on a bond between two like atoms of a non-metal or metalloid to those atoms.", "Electrons between the atoms, as in an electride, count as an atom's unless the density has a maximum there.", "The values leave out spin–orbit coupling."], "values": {"mean_charges_e": {"Nb": 0.85, "W": -0.03, "Si": -1.12}, "mean_basin_volumes_Å3": {"Nb": 14.5, "W": 16.7, "Si": 16.8}}, "structure": {"cell": {"a": 9.948, "c": 5.053}, "sites": [["Nb", "16k", 0.0779, 0.2206, 0], ["W", "4b", 0, 0.5, 0.25], ["Si", "4a", 0, 0, 0.25], ["Si", "8h", 0.1617, 0.6617, 0]], "relaxed_in": "r²SCAN", "starting_structure": "a calculated one, made by putting other elements into a structure from the Materials Project or the Crystallography Open Database and relaxing it with the learned potential PET-OMat"}, "ground_state": {"method": "r²SCAN", "program": "our DFT code", "energy_above_hull_meV_per_atom": 0, "magnetic_order": "none"}, "run_times": {"this_property": ["Our DFT code, r²SCAN single point with Bader charges (16 atoms, 360 k-points): 41 s on 4 vCPUs (AMD EPYC)."]}}